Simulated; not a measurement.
{"formula": "Li4RuSbO6", "space_group": "C2", "property": "relaxed structure and formation energy", "method": {"name": "r²SCAN", "program": "dft", "known_error": "On oxides and halides in our tests, it missed measured formation enthalpies by 0.07 eV per atom and volumes by 1% on average. Its competing phases and elements may have used any of our builds. Put on one zero, their energies agreed within 0.13 meV per atom in nine of ten, but about one magnetic run in fifty ended in another state."}, "notes": ["A learned potential took the relaxation's first steps, and DFT finished it. No distortion of lower symmetry was looked for, except any that an order of spins or orbitals brings, so the crystal may be unstable against one.", "The values with spin–orbit coupling rest on a further run, with no atom moved and the spins started along c. All the others leave it out.", "The hull is built from a list of measured and predicted phases of these elements, in the same method. Most of those were relaxed by a learned potential and then loosely by DFT, which in a few left the potential's cell as it was.", "In our tests the cohesive energies of 22 transition metals missed by 0.4 eV per atom on average, and a compound carries its elements' errors in proportion.", "A label such as Li1 counts that element's sites, in the structure's order.", "The formation energy is relative to bcc Li, hcp Ru, rhombohedral Sb and O₂ molecules.", "Our list of phases has no other structure of this formula, so none was compared.", "Its gap is called direct or indirect in the zone of the magnetic cell, which is twice as large as the crystal's primitive cell and folds its bands.", "The magnetic orders were compared without spin–orbit coupling, which is strong on Ru, and can change which is lowest.", "r²SCAN can choose the wrong magnetic order, or give one to a crystal that really has none."], "caution": "Some of these results are doubtful; see the notes after them.", "structure": {"cell": {"a": 5.25, "b": 8.98, "c": 5.124, "beta": 110.16}, "sites": [["Li", "2a", 0, 0, 0], ["Li", "2a", 0, 0.3185, 0], ["Li", "2a", 0, 0.6849, 0], ["Li", "2b", 0, 0.1678, 0.5], ["Ru", "2b", 0, 0.8356, 0.5], ["Sb", "2b", 0, 0.4986, 0.5], ["O", "4c", 0.2299, 0.6612, 0.7344], ["O", "4c", 0.2422, 0.3431, 0.7372], ["O", "4c", 0.2431, 0.4914, 0.2719]], "relaxed_in": "r²SCAN", "before_relaxation": {"source": "a calculated one from the Open Quantum Materials Database", "space_group": "C2", "cell": {"a": 5.184, "b": 8.995, "c": 5.08, "beta": 109.74}, "sites": [["Li", "2a", 0, 0, 0], ["Li", "2a", 0, 0.3181, 0], ["Li", "2a", 0, 0.6747, 0], ["Li", "2b", 0, 0.1632, 0.5], ["Ru", "2b", 0, 0.8304, 0.5], ["Sb", "2b", 0, 0.4964, 0.5], ["O", "4c", 0.2342, 0.6594, 0.7387], ["O", "4c", 0.2454, 0.3379, 0.7386], ["O", "4c", 0.2448, 0.4924, 0.2647]]}}, "values": {"formation_energy_eV_per_atom": -1.825, "energy_above_hull_meV_per_atom": 28, "cohesive_energy_eV_per_atom": 4.51, "band_gap_eV": 0.71, "gap_is_direct": true, "least_direct_gap_eV": 0.71, "density_g_per_cm3": 5.08, "volume_Å3_per_atom": 9.45, "magnetic_order": "antiferromagnetic", "kind_of_order_is_decided_in_this_method": true, "net_moment_μB_per_formula_unit": 0.0, "formation_energy_with_spin_orbit_eV_per_atom": -1.822, "band_gap_with_spin_orbit_eV": 0.69, "dimensions_of_bonding": 3, "is_polar": true, "nearest_neighbours_Å": {"Sb–O": 1.99, "Ru–O": 2.01, "Li–O": 2.09}, "neighbours": {"Li1, Li2 and Li3": "6 O at 2.09 to 2.32 Å [LiO₆ octahedron, uneven bonds, angles 82 to 97°]", "Li4": "6 O (2 at 2.12 and 4 at 2.15 Å) [LiO₆ octahedron, angles 83 to 95°]", "Ru": "6 O (2 at 2.01, 2 at 2.09 and 2 at 2.11 Å) [RuO₆ octahedron, angles 83 to 94°]", "Sb": "6 O (2 at 1.99 and 4 at 2.01 Å) [SbO₆ octahedron, angles 86 to 93°]", "O1, O2 and O3": "1 Sb at 1.99 to 2.01 Å, 1 Ru at 2.01 to 2.11 Å and 4 Li at 2.09 to 2.32 Å"}, "shortest_distances_of_other_pairs_Å": {"Li–Li": 2.83, "Li–Ru": 2.9, "Li–Sb": 2.97, "Ru–Sb": 3.01}, "lowest_mixture_of_other_formulas": [{"formula": "Li3SbO4", "space_group": "P2/c", "share_of_atoms": 0.667, "formation_energy_eV_per_atom": -2.022, "structure_is_from": "the Materials Project"}, {"formula": "Li2RuO3", "space_group": "C2/m", "share_of_atoms": 0.25, "formation_energy_eV_per_atom": -1.718, "structure_is_from": "OQMD"}, {"formula": "RuO2", "space_group": "P4_2/mnm", "share_of_atoms": 0.062, "formation_energy_eV_per_atom": -1.193, "structure_is_from": "the Materials Project"}, {"formula": "Ru", "share_of_atoms": 0.021}], "energy_above_that_mixture_meV_per_atom": 28}, "notes_on_the_results": {"notes": ["Through their 6 O, Li1 to Li3 each share edges with 8 Li, 2 Ru and 2 Sb, and corners with 2 Li (Li–O–Li 171 to 174°), 2 Ru and 2 Sb. Through its 6 O, Li4 shares edges with 6 Li, 3 Ru and 3 Sb, and corners with 6 Li (Li–O–Li 171 to 174°). Through its 6 O, Ru shares edges with 9 Li and 3 Sb, and corners with 6 Li. Through its 6 O, Sb shares edges with 9 Li and 3 Ru, and corners with 6 Li.", "Without a U, the gap in r²SCAN of a compound with moments on an open d shell can be several times too narrow."]}, "run_times": {"relaxation_and_ground_state": ["The learned potential PET-MAD, first guess at the structure, which DFT may not use (12 atoms): 15 s on 4 vCPUs (AMD EPYC).", "r²SCAN single point, 5 runs (12 atoms): from 13 s (180 k-points, light settings) to 30 s (100 k-points, spin-polarised) on 4 vCPUs (Intel Xeon), summing to 2.1 min.", "r²SCAN single point, 9 runs (spin-polarised): from 11 s (24 atoms, 96 k-points, light settings) to 30 s (48 atoms, 48 k-points, light settings) on 16 vCPUs (Intel Xeon), summing to 2.7 min.", "r²SCAN relaxation (12 atoms, 180 k-points, spin-polarised, 9 steps): 35 s on 16 vCPUs (Intel Xeon).", "r²SCAN single point with band energies, 3 runs (24 atoms, spin-polarised): from 13 s (60 k-points, bands at 11 k-points) to 50 s (196 k-points, bands at 152 k-points) on 16 vCPUs (Intel Xeon), summing to 90 s.", "r²SCAN+SOC single point with band energies (24 atoms, 60 k-points, bands at 11 k-points): 31 s on 16 vCPUs (Intel Xeon).", "Together these used 95 vCPU-minutes."]}}